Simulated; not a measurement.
{"formula": "Ba4CoNbO8", "space_group": "Cmmm", "property": "lattice thermal conductivity", "of": {"temperature_K": 600}, "method": {"name": "the phonons' Boltzmann equation with three-phonon, four-phonon and isotope scattering but none by spins, and wave-like tunnelling between branches, on forces from r²SCAN+U", "program": "The DFT code, phono3py 4.13 and FourPhonon 1.3, with our own scripts for the force constants", "known_error": "In our test of r²SCAN near 300 K on 7 crystals with such strongly damped phonons, it was typically a factor of 1.4 from the measured value, and mostly too low. None of those was a metal or a magnet, or held hydrogen."}, "notes": ["The crystal is taken as perfectly ordered, and any mixing of its elements on one kind of site, as in a solid solution, would usually lower the conductivity, and greatly if their masses differ widely.", "The conductivity is a mean over directions, for the perfect lattice as it is at 0 K, whether or not that survives to this temperature.", "The force constants were fitted to the forces in 50 randomly displaced supercells, with Born charges found by perturbation theory with PBEsol+U, on the crystal as relaxed in that, with a U of 3.32 eV on Co.", "The forces are those of the antiferromagnetic state that was calculated, at 0 K. Heat that the spins carry is left out, and so is their scattering of phonons. That scattering would lower the lattice's part, above all where the spins are disordered. In our test at 300 K, MnF₂, MnO and MnTe, and NiO and Fe₂O₃ with a U, came out at 0.7 to 1.4 times their measured conductivities, but Cr₂O₃ at 3.4 times.", "The strongest bonds set the cubic forces' share, which says little of a loosely held atom.", "The carriers' medians are weighted by the heat that each mode carries, and that of the free path needn't be the product of the other two. These medians follow whichever modes still carry the heat, so more scattering can raise them.", "Branches are counted from the lowest at each wavevector.", "The phonons' mesh has 486 wavevectors, and a listed mode's share of the heat is that of all its equivalent wavevectors together. The modes nearest Γ also stand for the longer waves that the mesh misses, so their shares, and those of the lowest frequencies, depend on the mesh.", "Tunnelling between branches is in the conductivity, and is left out of the shares of the heat and of the medians.", "An element's sites are numbered in the order in which the structure lists them.", "The heat capacity and the diffusivity too are the vibrations' alone.", "Wavevectors q are in the reciprocal axes of the conventional cell. After ≡ comes the shortest equivalent one.", "The remaining notes are on the crystal's structure and ground state.", "In our tests on oxides, the gap in r²SCAN with a U missed measured ones by 0.5 eV on average, and was about as often too wide as too narrow.", "r²SCAN+U can choose the wrong magnetic order, or give one to a crystal that really has none."], "caution": "Some of these results are doubtful; see the notes after them.", "structure": {"cell": {"a": 5.811, "b": 13.151, "c": 5.798}, "sites": [["Ba", "4i", 0, 0.3558, 0], ["Ba", "4j", 0, 0.1421, 0.5], ["Co", "2a", 0, 0, 0], ["Nb", "2c", 0.5, 0, 0.5], ["O", "4i", 0, 0.1466, 0], ["O", "4j", 0, 0.346, 0.5], ["O", "8o", 0.2589, 0, 0.2577]], "relaxed_in": "r²SCAN+U (U = 2.3 eV on Co)", "starting_structure": "a calculated one, made by putting other elements into a structure from the Materials Project or the Crystallography Open Database and relaxing it with the learned potential PET-OMat"}, "values": {"conductivity_W_per_m_K": 2.2, "conductivity_by_axis_W_per_m_K": {"a": 2.4, "b": 2.0, "c": 2.3}, "isotopically_pure_conductivity_W_per_m_K": 2.2, "conductivity_in_100_nm_grains_W_per_m_K": 1.8, "conductivity_by_axis_within_one_100_nm_grain_W_per_m_K": {"a": 2.0, "b": 1.5, "c": 1.9}, "frequency_below_which_heat_is_carried_in_100_nm_grains_cm-1": {"50%": 55, "90%": 252}, "percent_of_heat_by_the_lowest_three_branches_in_100_nm_grains": 68, "lattice_thermal_diffusivity_mm2_per_s": 0.89, "isochoric_heat_capacity_MJ_per_m3_K": 2.5, "heat_carriers": {"median_free_path_nm": 23, "median_speed_km_per_s": 2.5, "median_lifetime_ps": 7.7, "percent_of_heat_capacity_that_carries_half_the_heat": 0.48}, "frequency_below_which_heat_is_carried_cm-1": {"50%": 50, "90%": 209}, "percent_of_heat_by_frequency_cm-1": {"0 to 50": 50, "50 to 100": 29, "100 to 150": 7, "150 to 200": 3, "200 to 250": 3, "250 to 300": 2, "300 to 350": 1, "over 350": 5}, "percent_of_heat_by_branch": {"1": 30, "2": 23, "3": 23, "4": 1, "5": 1, "6": 1, "7 to 42": 21}, "modes_that_carry_the_most_heat": [{"branch": 3, "at": "q = (1/9, 1/3, 1/9)", "equivalent_wavevectors": 8, "frequency_cm-1": 61, "speed_km_per_s": 4.5, "lifetime_ps": 8.0, "percent_of_heat": 4.2}, {"branch": 2, "at": "q = (0, 1/3, 0)", "equivalent_wavevectors": 2, "frequency_cm-1": 21, "speed_km_per_s": 2.4, "lifetime_ps": 57, "percent_of_heat": 3.2}, {"branch": 3, "at": "q = (1/9, 1/3, 0)", "equivalent_wavevectors": 4, "frequency_cm-1": 54, "speed_km_per_s": 4.7, "lifetime_ps": 8.7, "percent_of_heat": 2.8}, {"branch": 1, "at": "q = (0, 1/3, 0)", "equivalent_wavevectors": 2, "frequency_cm-1": 21, "speed_km_per_s": 2.4, "lifetime_ps": 50, "percent_of_heat": 2.8}, {"branch": 3, "at": "q = (0, 0, 1/9)", "equivalent_wavevectors": 2, "frequency_cm-1": 34, "speed_km_per_s": 5.1, "lifetime_ps": 16, "percent_of_heat": 2.8}, {"branch": 3, "at": "q = (0, 1/3, 1/9)", "equivalent_wavevectors": 4, "frequency_cm-1": 53, "speed_km_per_s": 4.7, "lifetime_ps": 8.6, "percent_of_heat": 2.8}, {"branch": 1, "at": "q = (0, 0, 1/9)", "equivalent_wavevectors": 2, "frequency_cm-1": 16, "speed_km_per_s": 2.5, "lifetime_ps": 59, "percent_of_heat": 2.6}, {"branch": 3, "at": "q = (1/9, 0, 0)", "equivalent_wavevectors": 2, "frequency_cm-1": 33, "speed_km_per_s": 5.0, "lifetime_ps": 15, "percent_of_heat": 2.6}], "heat_capacity_weighted_anharmonic_linewidth_percent_of_frequency": 6.4, "cubic_forces_at_classical_thermal_displacements_percent_of_harmonic": 22, "four_phonon_percent_of_heat_carrying_phonons_scattering": 12, "tunnelling_percent_of_conductivity": 20}, "ground_state": {"method": "r²SCAN+U", "program": "dft", "energy_above_hull_meV_per_atom": 0, "magnetic_order": "antiferromagnetic", "kind_of_order_is_decided_in_this_method": false}, "notes_on_the_results": {"notes": ["The conductivity would be 12% higher without four-phonon scattering, and unchanged in the relaxation-time approximation.", "Our own correction for the longest sound waves, which phono3py's mesh samples poorly, gives 13% of the conductivity.", "The grains' walls are taken to scatter every phonon. The conductivity in grains includes 0.46 W/(m K) of tunnelling, which was calculated again with the walls' scattering added to the modes' widths. The values by axis within one grain include tunnelling.", "Tunnelling isn't calculated again for the mean values without four-phonon scattering and with one isotope of each element, but is held at 0.46 W/(m K).", "By the fitted force constants, the lowest optical mode at Γ is 85 cm⁻¹, moving the atoms mostly along a, with 91% of its kinetic energy on Ba (57% on Ba1 and 33% on Ba2); and the lowest mode of the waves that double the cell, at the zone-boundary point q = (1, 0, 0) ≡ (0, 1, 0), is 48 cm⁻¹, moving the atoms mostly along a, with 63% of its kinetic energy on Ba (34% on Ba2 and 29% on Ba1), 15% on O and 13% on Nb. A mode can be low because its atoms are heavy, so these shares needn't show which atom is held most loosely.", "At 600 K its phonons are strongly damped. Heat then also shifts their frequencies, which is left out, and can change the value by a third or more.", "A separate calculation of its harmonic spectrum, by frozen waves, found no imaginary mode at its own wavevectors."]}, "run_times": {"this_property": ["Drawing of randomly displaced supercells: 2 s on 4 vCPUs (Intel Xeon).", "r²SCAN+U single point, 54 runs (spin-polarised): from 42 s (84 atoms, 6 k-points) to 3.8 min (140 atoms, 8 k-points) on 16 vCPUs (AMD EPYC), summing to 91 min.", "PBEsol+U single point, 2 runs (28 atoms, 24 k-points, spin-polarised): 25 to 33 s each on 4 vCPUs (AMD EPYC).", "PBEsol+U single point (28 atoms, 120 k-points, spin-polarised): 23 s on 16 vCPUs (AMD EPYC).", "PBEsol+U search for the lowest filling of the orbitals (28 atoms, 12 k-points, spin-polarised, light settings): 40 s on 4 vCPUs (AMD EPYC).", "PBEsol+U relaxation (28 atoms, 24 k-points, spin-polarised, 6 steps): 21 s on 16 vCPUs (AMD EPYC).", "PBEsol+U single point with band energies, 2 runs (28 atoms, 120 k-points, spin-polarised): 23 s (bands at 21 k-points) and 36 s (bands at 51 k-points) on 16 vCPUs (AMD EPYC).", "PBEsol+U DFPT permittivity and Born charges with their ground state (28 atoms, 72 k-points, further k-points of its own for the field's response, spin-polarised): 2.7 min on 16 vCPUs (AMD EPYC).", "phono3py and FourPhonon, phonon Boltzmann transport with three-phonon scattering and randomly sampled four-phonon processes, after a fit of force constants to given forces (14 atoms, 486 three-phonon q-points): 3.9 min on 16 vCPUs (AMD EPYC).", "Together these used 27 vCPU-hours."]}}